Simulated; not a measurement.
{"formula": "MnRh12Pt3", "space_group": "P4/mmm", "property": "relaxed structure and formation energy", "method": {"name": "r²SCAN", "program": "dft", "known_error": "On magnetic metals in our tests, it missed measured formation enthalpies by 0.08 eV per atom and volumes by 2% on average. Its competing phases and elements may have used any of our builds. Put on one zero, their energies agreed within 0.13 meV per atom in nine of ten, but about one magnetic run in fifty ended in another state."}, "notes": ["A learned potential took the relaxation's first steps, and DFT finished it. No distortion of lower symmetry was looked for, except any that an order of spins or orbitals brings, so the crystal may be unstable against one.", "The values with spin–orbit coupling rest on a further run, with no atom moved and the spins started along c. All the others leave it out.", "The hull is built from a list of measured and predicted phases of these elements, in the same method. Most of those were relaxed by a learned potential and then loosely by DFT, which in a few left the potential's cell as it was.", "In our tests the cohesive energies of 22 transition metals missed by 0.4 eV per atom on average, and a compound carries its elements' errors in proportion.", "The states at the Fermi level are averaged over about 0.1 eV.", "A label such as Rh1 counts that element's sites, in the structure's order.", "The formation energy is relative to antiferromagnetic δ-Mn (lower in r²SCAN than its usual form), fcc Rh and fcc Pt.", "Our list of phases has no other structure of this formula, so none was compared.", "r²SCAN can give a metal moments that are too large, or that the real one lacks, and can choose the wrong order."], "values": {"formation_energy_eV_per_atom": -0.067, "energy_above_hull_meV_per_atom": 61, "cohesive_energy_eV_per_atom": 5.41, "band_gap_eV": 0.0, "states_at_fermi_level_per_eV_per_atom": 1.32, "unenhanced_sommerfeld_coefficient_mJ_per_K2_per_mol_of_atoms": 3.11, "density_g_per_cm3": 13.89, "volume_Å3_per_atom": 14.01, "magnetic_order": "ferromagnetic", "kind_of_order_is_decided_in_this_method": true, "net_moment_μB_per_formula_unit": 1.22, "formation_energy_with_spin_orbit_eV_per_atom": -0.074, "band_gap_with_spin_orbit_eV": 0.0, "states_at_fermi_level_with_spin_orbit_per_eV_per_atom": 1.32, "dimensions_of_bonding": 3, "is_polar": false, "nearest_neighbours_Å": {"Mn–Rh": 2.68, "Rh–Rh": 2.68, "Rh–Pt": 2.7}, "neighbours": {"Mn": "12 Rh (8 at 2.68 and 4 at 2.71 Å) [cuboctahedron]", "Rh1": "8 Rh at 2.68 Å and 4 Mn at 2.71 Å [cuboctahedron]", "Rh2, Rh3 and Rh5": "4 Pt at 2.70 to 2.71 Å and 8 Rh at 2.71 to 2.72 Å [cuboctahedron]", "Rh4": "2 Mn at 2.68 Å, 8 Rh (2 at 2.68 and 6 at 2.71 Å) and 2 Pt at 2.72 Å [cuboctahedron]", "Pt1 and Pt2": "12 Rh at 2.70 to 2.72 Å [cuboctahedron]"}, "shortest_distances_of_other_pairs_Å": {"Mn–Pt": 3.82, "Mn–Mn": 3.83, "Pt–Pt": 3.83}, "lowest_mixture_of_other_formulas": [{"formula": "Rh", "share_of_atoms": 0.75}, {"formula": "MnPt3", "space_group": "Pm-3m", "share_of_atoms": 0.25, "formation_energy_eV_per_atom": -0.515, "structure_is_from": "the Materials Project"}], "energy_above_that_mixture_meV_per_atom": 61}, "structure": {"cell": {"a": 3.827, "c": 15.312}, "sites": [["Mn", "1a", 0, 0, 0], ["Rh", "1c", 0.5, 0.5, 0], ["Rh", "1d", 0.5, 0.5, 0.5], ["Rh", "2h", 0.5, 0.5, 0.2487], ["Rh", "4i", 0, 0.5, 0.1229], ["Rh", "4i", 0, 0.5, 0.3745], ["Pt", "1b", 0, 0, 0.5], ["Pt", "2g", 0, 0, 0.2496]], "relaxed_in": "r²SCAN", "before_relaxation": {"source": "a calculated one from the Alexandria database", "space_group": "P4/mmm", "cell": {"a": 3.858, "c": 15.435}, "sites": [["Mn", "1a", 0, 0, 0], ["Rh", "1c", 0.5, 0.5, 0], ["Rh", "1d", 0.5, 0.5, 0.5], ["Rh", "2h", 0.5, 0.5, 0.2476], ["Rh", "4i", 0, 0.5, 0.1209], ["Rh", "4i", 0, 0.5, 0.3741], ["Pt", "1b", 0, 0, 0.5], ["Pt", "2g", 0, 0, 0.2487]]}}, "run_times": {"relaxation_and_ground_state": ["The learned potential PET-OMat, first guess at the structure, which DFT may not use (16 atoms): 13 s on 4 vCPUs (AMD EPYC).", "r²SCAN single point, 3 runs (16 atoms, spin-polarised): from 24 s (36 k-points) to 45 s (200 k-points, light settings) on 4 vCPUs (Intel Xeon), summing to 1.8 min.", "r²SCAN single point, 12 runs (spin-polarised): from 12 s (16 atoms, 243 k-points, light settings) to 10 min (64 atoms, 288 k-points) on 16 vCPUs (Intel Xeon), summing to 22 min.", "r²SCAN relaxation, 4 runs (spin-polarised): from 20 s (16 atoms, 196 k-points, 5 steps) to 3.1 min (64 atoms, 40 k-points, 4 steps) on 16 vCPUs (Intel Xeon), summing to 5.8 min.", "r²SCAN single point with band energies (16 atoms, 1,152 k-points, bands at 111 k-points, spin-polarised): 1.7 min on 16 vCPUs (Intel Xeon).", "r²SCAN single point with density of states (16 atoms, 98 k-points, 784-point k-mesh for the density of states, spin-polarised): 39 s on 16 vCPUs (Intel Xeon).", "r²SCAN+SOC single point with density of states (16 atoms, 98 k-points, 784-point k-mesh for the density of states): 64 s on 16 vCPUs (Intel Xeon).", "Together these used 8.4 vCPU-hours."]}}